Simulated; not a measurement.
{"formula": "BaTiV2O8", "space_group": "C2/m", "property": "Seebeck coefficient against doping and temperature", "of": {"carriers": "holes"}, "method": {"name": "Boltzmann equation at a constant relaxation time, on HSE06's bands with spin–orbit coupling, as our own script fitted them to its levels and r²SCAN's", "program": "The DFT code and BoltzTraP2 26.3.1", "known_error": "In our only tests with gaps over 1 eV in r²SCAN, on three oxides and TiCoSb, whose gaps reach 2.2 eV, it fell short of all 14 measured coefficients, typically by a third."}, "notes": ["BoltzTraP2 interpolated the bands from 156 k-points that symmetry leaves distinct, and misses further points near the edges by about 1 meV.", "Each mass is that of one parabolic band with as many holes and the same conductivity or Seebeck coefficient.", "The values without an axis are for grains of all orientations side by side. In so low a symmetry the axes are the conductivity's principal ones, which are found anew at each doping and temperature.", "While one sign of carrier conducts, the coefficient depends on how the relaxation time changes with energy, and not on its length. The second set of values has scattering in proportion to the density of states, which in doped crystals missed measurements by more, nearly always falling short, and sometimes had the wrong sign.", "Doping only moves the Fermi level in the static crystal's bands, which is crude at 10²¹ per cm³. Phonon drag and polarons are left out, and whether the crystal can be so doped or so heated isn't calculated.", "The remaining notes are on the crystal's structure and ground state.", "In our tests on thirteen oxides of pentavalent V, the gap in r²SCAN was from 13% narrower than the measured one to 30% wider, and more often wider."], "caution": "Some of these results are doubtful; see the notes after them.", "values": {"net_doping_per_cm3": [1e+18, 1e+19, 1e+20, 1e+21], "seebeck_coefficient_microvolt_per_K": {"300 K": [666, 467, 271, 91], "600 K": [736, 538, 340, 148], "900 K": [779, 580, 382, 189]}, "seebeck_coefficient_with_scattering_by_density_of_states_microvolt_per_K": {"300 K": [631, 433, 240, 80], "600 K": [704, 506, 308, 114], "900 K": [739, 541, 343, 144]}, "seebeck_coefficient_by_axis_microvolt_per_K": {"best conducting": {"300 K": [670, 472, 275, 90], "600 K": [731, 533, 335, 138], "900 K": [768, 569, 371, 174]}, "second": {"300 K": [656, 458, 264, 101], "600 K": [748, 550, 352, 165], "900 K": [795, 596, 399, 206]}, "third": {"300 K": [656, 458, 258, 70], "600 K": [741, 543, 347, 183], "900 K": [823, 624, 428, 247]}}, "conductivity_over_relaxation_time_1e18_per_ohm_m_s": {"300 K": [0.01, 0.1, 1.0, 9.0], "600 K": [0.0086, 0.086, 0.85, 7.7], "900 K": [0.0069, 0.069, 0.68, 6.2]}, "conductivity_over_relaxation_time_by_axis_1e18_per_ohm_m_s": {"best conducting": {"300 K": [0.021, 0.21, 2.1, 19], "600 K": [0.018, 0.18, 1.8, 16], "900 K": [0.014, 0.14, 1.4, 12]}, "second": {"300 K": [0.0069, 0.069, 0.67, 5.9], "600 K": [0.0059, 0.059, 0.59, 5.5], "900 K": [0.0051, 0.051, 0.5, 4.7]}, "third": {"300 K": [0.0024, 0.024, 0.24, 1.6], "600 K": [0.0019, 0.019, 0.19, 1.6], "900 K": [0.0017, 0.017, 0.17, 1.6]}}, "fermi_level_below_the_valence_band_top_eV": {"300 K": [-0.14, -0.08, -0.02, 0.08], "600 K": [-0.33, -0.21, -0.09, 0.05], "900 K": [-0.55, -0.37, -0.19, 0.01]}, "conductivity_mass_in_electron_masses": {"300 K": [2.8, 2.8, 2.8, 3.1], "600 K": [3.3, 3.3, 3.3, 3.7], "900 K": [4.1, 4.1, 4.1, 4.6]}, "seebeck_mass_in_electron_masses": {"300 K": [3.8, 3.8, 3.8, 3.2], "600 K": [3.3, 3.3, 3.2, 3.0], "900 K": [3.0, 3.0, 3.0, 2.9]}, "highest_power_factor_over_relaxation_time_1e10_W_per_m_K2_s": {"300 K": 9.8, "600 K": 17, "900 K": 22}, "doping_at_that_power_factor_per_cm3": {"300 K": 4e+20, "600 K": 7e+20, "900 K": 1e+21}, "seebeck_coefficient_at_that_power_factor_microvolt_per_K": {"300 K": 166, "600 K": 175, "900 K": 189}, "gap_of_these_bands_eV": 3.86}, "structure": {"cell": {"a": 8.729, "b": 5.576, "c": 7.579, "beta": 93.56}, "sites": [["Ba", "2a", 0, 0, 0], ["Ti", "2c", 0, 0, 0.5], ["V", "4i", 0.369, 0, 0.7093], ["O", "4i", 0.2172, 0, 0.5583], ["O", "4i", 0.3131, 0, 0.9141], ["O", "8j", 0.0224, 0.2419, 0.3158]], "relaxed_in": "r²SCAN", "starting_structure": "a guess, made by putting other elements into another crystal's structure, and relaxing or resizing it with learned potentials"}, "ground_state": {"method": "r²SCAN", "program": "dft", "energy_above_hull_meV_per_atom": 0, "magnetic_order": "none"}, "notes_on_the_results": {"notes": ["The bands are r²SCAN's, corrected by a fit to HSE06's own levels at 45 k-points. Near the edges the fit misses a point that is left out of it by about 2 meV, on average.", "The bands have a gap of 3.86 eV, against a gap of 2.77 eV in r²SCAN with spin–orbit coupling.", "Within 0.3 eV of their top, the valence bands have maxima at the zone-boundary point k = (0, 0, 0.5) (one valley) and at Γ (one valley, 0.20 eV lower). Here k is in the reciprocal axes of the conventional cell. Valleys with a barrier of under 15 meV between them count as one.", "The highest power factor is sought among the dopings of 10¹⁷ to 10²¹ per cm³ that give the coefficient the carriers' own sign, and leave the Fermi level within 0.5 eV of the gap. At 900 K it is still rising at one of those limits."]}, "run_times": {"this_property": ["r²SCAN+SOC single point with band energies, 4 runs (12 atoms, 48 k-points): from 6 s (bands at 15 k-points) to 30 s (bands at 105 k-points) on 16 vCPUs, summing to 64 s.", "Gaussian-process model of a hybrid's correction to the bands, 3 runs: 1 to 2 s each on 4 vCPUs (AMD EPYC), summing to 4 s.", "HSE06+SOC single point with band energies, 2 runs (12 atoms, 24 k-points, light settings): 99 s (bands at 15 k-points) and 2.1 min (bands at 19 k-points) on 16 vCPUs (Intel Xeon).", "BoltzTraP2, band interpolation and Boltzmann transport (12 atoms, 11 bands, 156 irreducible k-points): 5 s on 4 vCPUs (AMD EPYC).", "BoltzTraP2, band interpolation and search for valleys (12 atoms, 11 bands, 156 irreducible k-points): 3 s on 4 vCPUs (AMD EPYC).", "Together these used 78 vCPU-minutes."]}}